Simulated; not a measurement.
{"formula": "Cs2ZnNiF6", "space_group": "R-3m", "property": "relaxed structure and formation energy", "method": {"name": "r²SCAN+U (U = 2.4 eV on Ni)", "program": "dft", "known_error": "On oxides and halides with a U in our tests, it missed measured formation enthalpies by 0.03 eV per atom and volumes by 1% on average. Its competing phases and elements may have used any of our builds. Put on one zero, their energies agreed within 0.13 meV per atom in nine of ten, but about one magnetic run in fifty ended in another state."}, "notes": ["A learned potential took the relaxation's first steps, and DFT finished it. No distortion of lower symmetry was looked for, except any that an order of spins or orbitals brings, so the crystal may be unstable against one.", "The hull is built from a list of measured and predicted phases of these elements, in the same method. Most of those were relaxed by a learned potential and then loosely by DFT, which in a few left the potential's cell as it was.", "The energies of the metals with a U, and of O₂, F₂ and Cl₂, each have a shift that is fitted to measured formation enthalpies.", "In our tests on fluorides of Cr and Co, the method favoured the metal's higher valence by about 0.2 eV per metal atom, which bears on the energy above the hull.", "A label such as Cs1 counts that element's sites, in the structure's order.", "The formation energy is relative to bcc Cs, hcp Zn, Ni's fitted energy and F₂'s fitted energy.", "Our list of phases has no other structure of this formula, so none was compared.", "Its gap is called direct or indirect in the zone of the magnetic cell, which is twice as large as the crystal's primitive cell and folds its bands.", "In our tests on five chlorides and bromides, the gap in r²SCAN with a U was up to 1.5 eV too narrow. We have tested no fluoride, whose gap may be several eV too narrow.", "r²SCAN+U can choose the wrong magnetic order, or give one to a crystal that really has none."], "values": {"formation_energy_eV_per_atom": -2.705, "energy_above_hull_meV_per_atom": 11, "band_gap_eV": 4.93, "gap_is_direct": false, "least_direct_gap_eV": 5.03, "density_g_per_cm3": 5.27, "volume_Å3_per_atom": 15.89, "magnetic_order": "antiferromagnetic", "kind_of_order_is_decided_in_this_method": true, "net_moment_μB_per_formula_unit": 0.0, "dimensions_of_bonding": 3, "is_polar": false, "nearest_neighbours_Å": {"Zn–F": 2.03, "Ni–F": 2.05, "Cs–F": 2.99}, "neighbours": {"Cs1": "12 F (6 at 3.07, 3 at 3.16 and 3 at 3.20 Å) [CsF₁₂ anticuboctahedron]", "Cs2": "12 F (3 at 2.99, 6 at 3.06 and 3 at 3.08 Å) [CsF₁₂ cuboctahedron]", "Zn1": "6 F at 2.10 Å [ZnF₆ octahedron]", "Zn2": "6 F at 2.03 Å [ZnF₆ octahedron, angles 80 to 100°]", "Ni": "6 F at 2.05 Å [NiF₆ octahedron, angles 79 to 97°]", "F1 and F2": "1 Zn at 2.03 to 2.10 Å, 1 Ni at 2.05 Å (Zn–F–Ni 84 to 177°) and 4 Cs at 2.99 to 3.20 Å"}, "shortest_distances_of_other_pairs_Å": {"Zn–Ni": 2.74, "Cs–Ni": 3.56, "Cs–Zn": 3.7}, "lowest_mixture_of_other_formulas": [{"formula": "CsNiF3", "space_group": "R-3m", "share_of_atoms": 0.5, "formation_energy_eV_per_atom": -2.626, "structure_is_from": "the Materials Project"}, {"formula": "CsZnF3", "space_group": "R-3m", "share_of_atoms": 0.5, "formation_energy_eV_per_atom": -2.805, "structure_is_from": "our own calculations"}], "energy_above_that_mixture_meV_per_atom": 11}, "structure": {"cell": {"a": 6.101, "c": 29.572}, "sites": [["Cs", "6c", 0, 0, 0.1282], ["Cs", "6c", 0, 0, 0.2871], ["Zn", "3a", 0, 0, 0], ["Zn", "3b", 0, 0, 0.5], ["Ni", "6c", 0, 0, 0.4074], ["F", "18h", 0.1429, 0.8571, 0.4542], ["F", "18h", 0.1655, 0.8345, 0.0391]], "relaxed_in": "r²SCAN+U (U = 2.4 eV on Ni)", "before_relaxation": {"source": "a calculated one from the Alexandria database", "space_group": "R-3m", "cell": {"a": 6.191, "c": 30.072}, "sites": [["Cs", "6c", 0, 0, 0.1281], ["Cs", "6c", 0, 0, 0.2869], ["Zn", "3a", 0, 0, 0], ["Zn", "3b", 0, 0, 0.5], ["Ni", "6c", 0, 0, 0.4075], ["F", "18h", 0.143, 0.857, 0.4541], ["F", "18h", 0.1663, 0.8337, 0.0392]]}}, "notes_on_the_results": {"notes": ["Through its 6 F, Zn1 shares corners with 6 Ni. Through its 6 F, Zn2 shares faces with 2 Ni. Through its 6 F, Ni shares a face with 1 Zn, and corners with 3 Zn. That count leaves out Cs.", "Occupations of the d shells' natural orbitals, out of 1 for each spin, with U = 2.4 eV on Ni: Ni, majority 1.00 × 5 and minority 1.00 × 3, 0.10 × 2."]}, "run_times": {"relaxation_and_ground_state": ["The learned potential PET-OMat, first guess at the structure, which DFT may not use (20 atoms): 5 s on 4 vCPUs (AMD EPYC).", "r²SCAN+U single point, 8 runs: from 15 s (20 atoms, 25 k-points, light settings) to 38 s (40 atoms, 16 k-points, spin-polarised, light settings) on 4 vCPUs (Intel Xeon), summing to 2.9 min.", "r²SCAN+U single point, 6 runs (spin-polarised): from 4 s (40 atoms, 18 k-points, light settings) to 45 s (40 atoms, 54 k-points) on 16 vCPUs, summing to 98 s.", "r²SCAN+U relaxation (20 atoms, 32 k-points, spin-polarised, 5 steps): 29 s on 16 vCPUs (Intel Xeon).", "r²SCAN+U single point with band energies, 2 runs (40 atoms, 54 k-points, spin-polarised): 25 s (bands at 10 k-points) and 2.0 min (bands at 56 k-points) on 16 vCPUs (Intel Xeon).", "Together these used 84 vCPU-minutes."]}}